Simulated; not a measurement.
{"formula": "C10H10MnN8O6", "space_group": "P-1", "property": "magnetic ordering temperature, exchange couplings and magnons", "method": {"name": "r²SCAN+rVV10 fit to collinear orders' energies, with a classical Monte Carlo", "program": "The DFT code and UppASD 6.0.2", "known_error": "On insulators in our tests, it came within a quarter of the measured ordering temperature for 8 of 17, and was mostly too high."}, "notes": ["These values belong to the calculated collinear order, which may well not be the real one, and another order would have others.", "The couplings are from the energies of collinear orders, with the relaxed crystal held. 14 runs were made, in cells of up to 70 atoms. The k-meshes have 16 to 27 points.", "The model leaves out anisotropy, which can hold a collinear order against a small gain.", "The Curie–Weiss temperature is much rougher than an ordering temperature, and can have the wrong sign where couplings compete.", "A coupling's neighbours are the number of such pairs that an atom of its first site has, on average.", "With the same couplings, quantum spins S would have mean-field and Curie–Weiss temperatures (S + 1)/S times as large as these classical ones.", "For Cr, Mn, Fe and Ni, r²SCAN's couplings are about 1.2 to 2.2 times too strong (judging by Alaei et al., arXiv:2504.15764). Classical spins order too low, which partly hides that in the temperature.", "The remaining notes are on the crystal's structure and ground state.", "Without a U, the gap in r²SCAN+rVV10 of a compound with moments on an open d shell can be several times too narrow.", "r²SCAN+rVV10 can choose the wrong magnetic order, or give one to a crystal that really has none."], "caution": "Some of these results are doubtful; see the notes after them.", "values": {"curie_temperature_K": null, "mean_field_temperature_K": null, "curie_weiss_temperature_K": -0.31, "model_keeps_the_order": false, "magnon_bandwidth_meV": null, "mean_spins_with_what_they_induce_μB": {"Mn": 5.0}, "chief_couplings": [{"pair": "Mn–Mn", "distance_Å": 4.8, "neighbours": 2, "J_meV": -0.03}, {"pair": "Mn–Mn", "distance_Å": 8.27, "neighbours": 2, "J_meV": -0.01}, {"pair": "Mn–Mn", "distance_Å": 9.19, "neighbours": 2, "J_meV": 0.0}]}, "structure": {"cell": {"a": 4.802, "b": 8.267, "c": 9.191, "alpha": 73.92, "beta": 91.15, "gamma": 76.42}, "sites": [["Mn", "1a", 0, 0, 0], ["C", "2i", 0.1219, 0.2728, 0.1259], ["C", "2i", 0.1276, 0.4472, 0.3028], ["C", "2i", 0.1326, 0.771, 0.6436], ["C", "2i", 0.2074, 0.4034, 0.1685], ["C", "2i", 0.3068, 0.9728, 0.6674], ["O", "2i", 0.1751, 0.2189, 0.011], ["O", "2i", 0.2039, 0.5639, 0.3453], ["O", "2i", 0.365, 0.819, 0.1468], ["N", "2i", 0.0452, 0.6435, 0.6062], ["N", "2i", 0.0512, 0.8085, 0.773], ["N", "2i", 0.1642, 0.9398, 0.7898], ["N", "2i", 0.2947, 0.873, 0.5738], ["H", "2i", 0.1082, 0.612, 0.5075], ["H", "2i", 0.3223, 0.717, 0.2203], ["H", "2i", 0.3393, 0.4758, 0.097], ["H", "2i", 0.4265, 0.0712, 0.6457], ["H", "2i", 0.4641, 0.2196, 0.9032]], "relaxed_in": "r²SCAN+rVV10", "starting_structure": "a measured one from the Crystallography Open Database"}, "ground_state": {"method": "r²SCAN+rVV10", "program": "dft", "energy_above_hull_meV_per_atom": 162, "magnetic_order": "ferromagnetic", "kind_of_order_is_decided_in_this_method": false}, "notes_on_the_results": {"notes": ["They are fitted to E = −Σ J e·e over pairs of unit vectors, so a positive J favours parallel spins. There are 4 couplings, out to 9.2 Å, which take in those of longer bonds. Of the couplings, 1 is too small to tell from none, and taken as none. The fit misses the energies by 0.00 meV per spin, where those energies span 0.08 meV per spin. One of the orders lies 0.08 meV per spin below the calculated order.", "All of one atom's couplings add up to: Mn −0.08 meV.", "Cooled in UppASD, the model ends in another collinear order, 0.08 meV per spin below this order. In that state the Mn–Mn pairs at 4.80 Å that are parallel in this order have a mean cosine of −1.00, and the Mn–Mn pairs at 8.27 Å that are parallel in this order have a mean cosine of −1.00.", "In a classical Monte Carlo (UppASD) the cooled state orders at 0.18 K, against 0.31 K in mean field. Since that state isn't the collinear order that was calculated, neither of its temperatures is given as a value.", "The remaining notes are on the crystal's structure and ground state.", "Its volume ends 5% smaller than in the measured structure from which it began. The calculation leaves out thermal and zero-point expansion.", "The magnetic order is undecided, since the lowest states are too close to rank with confidence.", "The gap depends on the order: in r²SCAN+rVV10 and on the same k-points, another state, with opposed spins and no net moment, has a gap that is 0.05 eV wider."]}, "run_times": {"this_property": ["r²SCAN+rVV10 single point, 14 runs (70 atoms, spin-polarised): from 12 s to 22 s (both of those: 16 k-points) on 16 vCPUs (AMD EPYC), summing to 3.9 min.", "UppASD, classical Heisenberg Monte Carlo temperature scan with the model's ground state (1 spin and 3 couplings per cell, supercells of some thousands of spins): 25 s on 16 vCPUs (AMD EPYC).", "Together these used 69 vCPU-minutes."]}}